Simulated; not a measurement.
{"reaction": "[InBr(H₂O)₅]²⁺ + Br⁻ ⇌ [InBr₂(H₂O)₄]⁺ + H₂O", "what": "Binding of Br⁻, to give In(III) with 2 × bromide, at a net charge of +1", "ligand": {"name": "bromide", "as_a_neutral_molecule": "HBr", "SMILES_without_its_movable_protons,_and_with_its_donors_numbered": "[Br-:1]"}, "about": "An equilibrium in water at 25 °C and infinite dilution, of the sort that decides what wet etches, cleans and polishes dissolve and keep in solution. A complex here has one central atom, and is given in its lowest form found, with whatever number of bound waters that has. Ions and ligands are crossed to fill series, so many of these species would really precipitate, polymerise or react further, or form too slowly to be seen, and none of that is considered.", "series": ["Binding of Br⁻, to give M(III) with 2 × bromide, at a net charge of +1", "Binding of L, with a charge of −1, to give In(III) with 2 × L, at a net charge of +1", "Binding of Br⁻, to give In(III) with n × bromide, at a net charge of +3 − n"], "method": {"solvent": "There are two models of the water, both inside a continuum. The fuller one gives each solute 12 explicit outer waters, beyond any that are bound to its centre. The other has no outer waters. The continuum has no hydrogen bonds, and hydrates small or highly charged ions too weakly, so without outer waters a reaction that neutralises charge is often too favourable by many powers of ten.", "structures": "The learned potential OrbMol-v2, with a cheap continuum and corrections from DFT, searched the number of bound waters, the donors, the protons' places, the shape and the conformation. The lowest forms were then relaxed in B3LYP-D4 by PySCF, in C-PCM water with SMD's radii, with def2-SVP on H to F, def2-TZVP on heavier atoms (less the main groups' f functions), and diffuse functions on N, chalcogens and halogens. They were ranked by their free energy in ωB97M-V, the main method, less 8 kJ/mol for each bound water, which is our estimate of its gain from outer waters. The lowest was given outer waters, as were any close second and any likely form with one or two more bound waters, which may last only among outer ones. The lowest of those was then taken, by that method and the potential's vibrations, or by DFT's own where those were in doubt. It's used in every method. The model with no outer waters uses the form from which that cluster was begun, which needn't be its own lowest. Except under its clusters, a species is described below as it is with no outer waters.", "outer_waters": "The learned potential searched about 250 arrangements of the outer waters on that form, and B3LYP-D4 relaxed the whole of the likeliest cluster in which the solute keeps its protons and ligands. Its vibrations are from one-sided differences of DFT's forces, less the potential's estimate of their anharmonic error. A solute X has the chemical potential of X(H₂O)₁₂, less that of (H₂O)₁₂ at a twelfth of the liquid's concentration. One minimum so stands for the liquid's many arrangements. Bound waters may come off as it relaxes, which leaves more than 12 outer ones, and those further ones are subtracted at water's own chemical potential. The solute's conformation isn't searched again among the waters, so it may keep an inner hydrogen bond that they would really open. A free ligand, or an ion with only water's ligands, usually has the mean of two or three independent searches. Any CCSD(T) value with outer waters is ωB97M-V's, plus what CCSD(T) changes in the reaction without them, in which each proton is for this counted as H₃O⁺ less H₂O. There is none if a species has another form among the waters.", "free_energies": "All methods share the terms for nuclear motion: a rigid rotor with B3LYP-D4's unscaled harmonic vibrations, from differences of its forces, with Grimme's free-rotor entropy for modes under about 100 cm⁻¹. Small imaginary wavenumbers, which waters' nearly free turns often give, count as real. The terms include the spin's multiplicity and the symmetry number, which for a complex and its clusters is that of its donors on the nearest ideal polyhedron, halved if it's chiral and its ligand isn't. A linear complex has the whole molecule's, if that is larger. Other forms, conformers and orbital degeneracy aren't counted. Solutes are at 1 mol/L, and water is the pure liquid.", "energies": "Final energies are single points by PySCF, in the def2-TZVPD basis with density fitting, in SMD's continuum of water at 25 °C, with SMD18's radii for Br and I and at least 2 Å for each metal. Elements past Kr have def2's scalar-relativistic core potentials, and there is no other relativity, no spin–orbit coupling and no counterpoise correction. The second continuum is C-PCM, with 1.2 times the van der Waals radii (1.32 Å for H, and at least 2.4 Å for metals) and no surface tensions. The values in a vacuum are on the same structures. There most ions with two or more negative charges don't bind their last electrons, which only the basis holds in. CCSD(T) is a composite estimate of its basis limit in a vacuum, with ωB97M-V's solvation energy added: Hartree–Fock in quadruple zeta, MP2's correlation extrapolated from triple and quadruple zeta (both by PySCF), and Psi4's DLPNO-CCSD(T) less its local MP2 in triple zeta, with its normal cut-offs, but for a tight one on pairs and looser ones on triples. The bases are jun-cc-pV(n+d)Z for H, B to F and Al to Cl, cc-pwCVnZ for the d block, and aug-cc-pwCVnZ less its highest diffuse shell for the heavier p block, with core potentials from Cu on. The d block's outer cores and the heavier p block's d shells are correlated, and other cores are frozen. On 14 small reactions of ours, the local approximation was 0.014 eV (0.6% of their mean size) from canonical CCSD(T) on average, and at most 0.04 eV (3%), and bound every complex a little too weakly.", "water": "With outer waters, a water molecule's chemical potential is the step from (H₂O)₁₂ to (H₂O)₁₃, by the means of about 16 searches of each. Without them, it's that of one molecule in the continuum, at 55.34 mol/L.", "properties": "Charges, spins and Wiberg's bond orders are of ωB97M-V's orbitals in SMD, in intrinsic atomic orbitals that are built on the free atoms' Hartree–Fock orbitals. The frontier levels are that calculation's too, where the lowest empty one is often a diffuse state, and the dipole is about the centre of mass.", "tests": "Of 464 species that were searched again with twice the starts, 13 came out over 14 kJ/mol lower with outer waters, which is 2.5 powers of ten in a constant, and 13 as much higher. The largest fall was 25 kJ/mol. Of 925 searches of outer waters on ions that had several, 1 ended over 25 kJ/mol above their middle one, or the lower of two. Such a stray is left out, but wouldn't be noticed in a complex with a ligand, which nearly always has only one. In 189 reactions with no outer waters, ωB97M-V/def2-QZVPPD was 2.9 kJ/mol from the main method on average (4.2% of their free energies' mean size). In 189 reactions with no outer waters, ωB97M-V by Psi4 was 0.9 kJ/mol from the main method on average (1.3% of their free energies' mean size).", "runs": "The runs below include those on rival forms, whose warnings needn't apply to the forms that are used."}, "results": [{"model": "with 12 outer waters", "equation": "[InBr(H₂O)₅]²⁺ + Br⁻ ⇌ [InBr₂(H₂O)₄]⁺ + H₂O", "known_error": "Against 553 binding constants that were measured, or follow from measured constants, ωB97M-V's values with 12 outer waters were 2.5 powers of ten off on average (50% of their mean size), with a mean error of +1.8. The other methods' average misses were: PBE0-D3(BJ) 3.3, r²SCAN-D4 2.9, CCSD(T) 2.5 (on 131). Between like-charged cases that differ only in the ion or the ligand, the 2741 changes were off by 67% of their measured mean size, and 92% of the 1754 of a power of ten or more had the right sign. Within one oxidation state, the 2708 changes were off by 67% of their measured mean size, and 92% of the 1736 of a power of ten or more had the right sign. The check of ωB97M-V, whose marks were 2 powers of ten, 50% and 85%, was missed. For the 270 with a ligand that we class, like this one, as binding by one donor, the mean error was +0.3, with a standard deviation of 1.9. For the 137 with this case's charges, the mean error was +1.3, with a standard deviation of 2.0. For the 17 with this ion, the mean error was +0.4, with a standard deviation of 2.4. For the 9 with this ligand, the mean error was −0.7, with a standard deviation of 1.3.", "scatter": "Independent searches of one solute's outer waters scatter by about 6 kJ/mol, which here is a standard deviation of about 1.5 in the value.", "log₁₀ K of binding": {"ωB97M-V": 1.4, "PBE0-D3(BJ)": 2.5, "r²SCAN-D4": 1.4, "CCSD(T)": 2.6}, "agreement": "The 4 methods agree in sign, and span 1.2, or 86% of ωB97M-V's value. They share the structures and the model of the water, whose errors aren't in that spread."}, {"model": "with no outer waters", "equation": "[InBr(H₂O)₅]²⁺ + Br⁻ ⇌ [InBr₂(H₂O)₄]⁺ + H₂O", "known_error": "Against 553 binding constants that were measured, or follow from measured constants, ωB97M-V's values with no outer waters were 9.3 powers of ten off on average (185% of their mean size), with a mean error of +9.3. The other methods' average misses were: PBE0-D3(BJ) 10.0, r²SCAN-D4 10.1, LC-ωPBE-D3(BJ) 10.4, CCSD(T) 9.1 (on 188). Between like-charged cases that differ only in the ion or the ligand, the 2741 changes were off by 121% of their measured mean size, and 93% of the 1754 of a power of ten or more had the right sign. Within one oxidation state, the 2708 changes were off by 120% of their measured mean size, and 93% of the 1736 of a power of ten or more had the right sign. The check of ωB97M-V, whose marks were 2 powers of ten, 50% and 85%, was missed. For the 270 with a ligand that we class, like this one, as binding by one donor, the mean error was +6.9, with a standard deviation of 5.1. For the 137 with this case's charges, the mean error was +7.7, with a standard deviation of 4.2. For the 17 with this ion, the mean error was +11.2, with a standard deviation of 5.1. For the 9 with this ligand, the mean error was +8.0, with a standard deviation of 1.6.", "log₁₀ K of binding": {"ωB97M-V": 10.4, "PBE0-D3(BJ)": 11.3, "r²SCAN-D4": 10.9, "LC-ωPBE-D3(BJ)": 10.8, "CCSD(T)": 11.5}, "agreement": "The 5 methods agree in sign, and span 1.1, or 11% of ωB97M-V's value. They share the structures and the model of the water, whose errors aren't in that spread.", "in_another_continuum": {"ωB97M-V in C-PCM": 12.3}}], "free_energy's_parts_kJ_per_mol": {"ωB97M-V energy in a vacuum": -889.0, "ωB97M-V SMD solvation": 838.9, "B3LYP-D4 nuclear motion, with spin and symmetry": -9.1, "total with no outer waters": -59.1, "ωB97M-V change to the model with outer waters": 50.8, "total with 12 outer waters": -8.3}, "species": [{"species": "[InBr(H₂O)₅]²⁺", "spin": "singlet", "coordination_number": 6, "shape": "octahedral", "opposite_each_other": ["Br and H₂O", "H₂O and H₂O", "H₂O and H₂O"], "bonds_to_the_centre": [{"donor": "Br", "B3LYP-D4_lengths_Å": [2.543], "ωB97M-V_bond_orders": [0.82]}, {"donor": "H₂O", "B3LYP-D4_lengths_Å": [2.236, 2.237, 2.237, 2.237, 2.24], "ωB97M-V_bond_orders": [0.29, 0.29, 0.29, 0.29, 0.3]}], "ωB97M-V_charges_e": {"In": 1.52, "Br": -0.44, "H₂O, on average": 0.19}, "most_positive_proton": {"on": "O", "ωB97M-V_charge_e": 0.446, "B3LYP-D4_bond_length_Å": 0.974}, "ωB97M-V_levels_eV": {"highest filled": -10.409, "lowest empty": -0.224}, "ωB97M-V_dipole_D": 21.93, "ωB97M-V_SMD_solvation_energy_kJ_per_mol": -1045.2, "CCSD_T1_diagnostic": 0.0108, "B3LYP-D4_zero_point_energy_kJ_per_mol": 327.6, "symmetry_number": 4, "searched": {"relaxations by the learned potential": 132, "constitutions ranked by DFT": 5, "forms that DFT began to relax": 6}, "other_forms": [{"form": "[InBr(H₂O)₆]²⁺", "spin": "singlet", "shape": "pentagonal bipyramidal", "donors": {"Br": 1, "H₂O": 6}, "free_energy_above_it_with_no_outer_waters_kJ_per_mol": {"ωB97M-V": 16.6, "PBE0-D3(BJ)": 22.4, "r²SCAN-D4": 14.6, "LC-ωPBE-D3(BJ)": 24.4}}], "forms_compared_with_outer_waters": {"about": "Each is from its own search, and as DFT left it. Their free energies are by ωB97M-V and the learned potential's vibrations, and are unsure by about 10 kJ/mol. ", "forms": [{"form": "[InBr(H₂O)₅]²⁺", "spin": "singlet", "shape": "octahedral", "donors": {"Br": 1, "H₂O": 5}, "free_energy_kJ_per_mol": 0}, {"form": "[InBr(H₂O)₆]²⁺", "spin": "singlet", "shape": "pentagonal bipyramidal", "donors": {"Br": 1, "H₂O": 6}, "free_energy_kJ_per_mol": 19}]}, "its_clusters_with_outer_waters": [{"hydrogen_bonds_given_to_the_outer_waters": 10, "hydrogen_bonds_taken_from_them": 3, "ωB97M-V_charge_on_them_e": 0.76, "B3LYP-D4_bonds_to_the_centre_Å": {"Br": [2.603], "H₂O": [2.186, 2.189, 2.211, 2.261, 2.279]}, "ωB97M-V_chemical_potential_less_that_with_no_outer_waters_kJ_per_mol": -51.1}]}, {"species": "Br⁻", "spin": "singlet", "ωB97M-V_most_negative_donor's_charge_e": -1.0, "ωB97M-V_levels_eV": {"highest filled": -8.432, "lowest empty": 1.622}, "ωB97M-V_dipole_D": 0.0, "ωB97M-V_SMD_solvation_energy_kJ_per_mol": -253.0, "CCSD_T1_diagnostic": 0.0053, "B3LYP-D4_zero_point_energy_kJ_per_mol": 0.0, "symmetry_number": 1, "its_clusters_with_outer_waters": [{"hydrogen_bonds_given_to_the_outer_waters": 0, "hydrogen_bonds_taken_from_them": 4, "ωB97M-V_charge_on_them_e": -0.25, "ωB97M-V_chemical_potential_less_that_with_no_outer_waters_kJ_per_mol": -22.8}, {"hydrogen_bonds_given_to_the_outer_waters": 0, "hydrogen_bonds_taken_from_them": 5, "ωB97M-V_charge_on_them_e": -0.27, "ωB97M-V_chemical_potential_less_that_with_no_outer_waters_kJ_per_mol": -19.4}, {"hydrogen_bonds_given_to_the_outer_waters": 0, "hydrogen_bonds_taken_from_them": 4, "ωB97M-V_charge_on_them_e": -0.24, "ωB97M-V_chemical_potential_less_that_with_no_outer_waters_kJ_per_mol": -23.0}]}, {"species": "[InBr₂(H₂O)₄]⁺", "spin": "singlet", "coordination_number": 6, "shape": "octahedral", "opposite_each_other": ["Br and H₂O", "Br and H₂O", "H₂O and H₂O"], "bonds_to_the_centre": [{"donor": "Br", "B3LYP-D4_lengths_Å": [2.577, 2.577], "ωB97M-V_bond_orders": [0.76, 0.76]}, {"donor": "H₂O", "B3LYP-D4_lengths_Å": [2.276, 2.282, 2.284, 2.288], "ωB97M-V_bond_orders": [0.27, 0.27, 0.26, 0.26]}], "ωB97M-V_charges_e": {"In": 1.28, "Br, on average": -0.47, "H₂O, on average": 0.17}, "most_positive_proton": {"on": "O", "ωB97M-V_charge_e": 0.441, "B3LYP-D4_bond_length_Å": 0.974}, "ωB97M-V_levels_eV": {"highest filled": -9.955, "lowest empty": -0.156}, "ωB97M-V_dipole_D": 20.84, "ωB97M-V_SMD_solvation_energy_kJ_per_mol": -428.5, "CCSD_T1_diagnostic": 0.0101, "B3LYP-D4_zero_point_energy_kJ_per_mol": 261.7, "symmetry_number": 2, "searched": {"relaxations by the learned potential": 132, "constitutions ranked by DFT": 9, "forms that DFT began to relax": 6}, "other_forms": [{"form": "[InBr₂(H₂O)₅]⁺", "spin": "singlet", "shape": "pentagonal bipyramidal", "donors": {"Br": 2, "H₂O": 5}, "free_energy_above_it_with_no_outer_waters_kJ_per_mol": {"ωB97M-V": 24.2, "PBE0-D3(BJ)": 29.3, "r²SCAN-D4": 23.5, "LC-ωPBE-D3(BJ)": 30.8}}, {"form": "[InBr₂(H₂O)₃]⁺", "spin": "singlet", "shape": "trigonal bipyramidal", "donors": {"Br": 2, "H₂O": 3}, "free_energy_above_it_with_no_outer_waters_kJ_per_mol": {"ωB97M-V": 18.0, "PBE0-D3(BJ)": 13.4, "r²SCAN-D4": 21.0, "LC-ωPBE-D3(BJ)": 14.2}}], "B3LYP-D4_harmonic_wavenumbers_cm⁻¹": "61i 24i 57 64 82 90 101 108 117 136 156 162 165 189 196 278 291 315 338 445 451 481 495 607 628 643 665 1581 1583 1596 1606 3717 3717 3719 3722 3790 3790 3795 3795", "B3LYP-D4_atoms_Å": "In 0.000 0.000 0.000; Br 1.433 0.239 -2.128; Br -1.038 2.333 0.346; O -1.093 -0.723 1.870; O 0.644 -2.192 0.115; O -1.794 -0.839 -1.134; O 1.718 0.395 1.439; H 1.432 0.469 2.367; H 0.845 -2.506 1.014; H -2.594 -0.924 -0.585; H -1.487 -1.610 1.785; H -1.816 -0.145 2.169; H 2.401 -0.299 1.435; H 1.424 -2.417 -0.421; H -1.638 -1.728 -1.500", "its_clusters_with_outer_waters": [{"hydrogen_bonds_given_to_the_outer_waters": 8, "hydrogen_bonds_taken_from_them": 4, "ωB97M-V_charge_on_them_e": 0.57, "B3LYP-D4_bonds_to_the_centre_Å": {"Br": [2.626, 2.638], "H₂O": [2.221, 2.232, 2.257, 2.274]}, "ωB97M-V_chemical_potential_less_that_with_no_outer_waters_kJ_per_mol": -31.1}], "the_first_cluster's_B3LYP-D4_atoms_Å": "In 0.000 0.000 0.000; Br 2.012 0.336 -1.655; Br -0.453 2.510 0.676; O -1.720 -0.651 1.338; O 0.109 -2.238 -0.271; O -1.476 0.127 -1.656; O 1.342 -0.264 1.764; H 1.045 0.230 2.582; H -0.795 -2.648 -0.261; H -2.429 0.273 -1.389; H -2.133 -1.484 0.986; H -2.449 0.030 1.395; H 1.423 -1.223 2.018; H 0.604 -2.578 -1.078; H -1.491 -0.603 -2.327; O -4.036 -2.180 -1.886; H -4.176 -1.257 -1.574; H -3.339 -2.090 -2.574; O -2.453 -2.932 0.126; H -3.097 -2.741 -0.614; H -2.757 -3.735 0.573; O -0.236 -3.847 -4.279; H -0.610 -4.731 -4.129; H 0.063 -3.851 -5.203; O -1.859 -1.730 -3.584; H -2.068 -1.271 -4.412; H -1.289 -2.493 -3.843; O -4.082 0.614 4.197; H -4.048 1.346 4.831; H -3.228 0.132 4.312; O -1.642 -0.684 4.124; H -1.488 -1.540 4.552; H -1.613 -0.855 3.154; O -5.194 2.405 -2.566; H -4.809 3.282 -2.409; H -6.143 2.524 -2.402; O -3.593 1.245 1.609; H -3.034 2.039 1.590; H -3.850 1.112 2.560; O 0.476 1.062 3.918; H -0.300 0.489 4.125; H 0.093 1.873 3.544; O 1.450 -2.941 2.063; H 0.849 -3.306 2.731; H 0.929 -2.928 1.229; O -4.045 0.456 -1.010; H -4.060 0.739 -0.071; H -4.476 1.176 -1.531; O 1.545 -3.038 -2.326; H 0.967 -3.327 -3.070; H 1.912 -2.180 -2.599"}], "run_times": ["a search by a learned potential (OrbMol-v2, with a cheap continuum), with single points and forces by B3LYP-D4 in C-PCM water in PySCF, 2 runs (18 to 20 atoms): 167 to 238 s each on 8 vCPUs (AMD EPYC, Intel Xeon).", "relaxation of the likeliest forms by B3LYP-D4 in C-PCM water, in PySCF, 2 runs (18 to 20 atoms): 743 to 762 s each on 8 vCPUs (AMD EPYC).", "a search by a learned potential (OrbMol-v2, with a cheap continuum), with single points by B3LYP-D4 in C-PCM water in PySCF (3 atoms): 18 s on 8 vCPUs (AMD EPYC).", "relaxation of the likeliest forms by B3LYP-D4 in C-PCM water, in PySCF (3 atoms): 17 s on 4 vCPUs (AMD EPYC).", "vibrations by B3LYP-D4 in C-PCM water, in PySCF (3 atoms): 5 s on 4 vCPUs (AMD EPYC).", "def2-TZVPD single points in PySCF, in four functionals in SMD water, and in ωB97M-V also in C-PCM and a vacuum, 10 runs (1 to 20 atoms): 11 to 594 s each on 4 vCPUs (AMD EPYC).", "vibrations by B3LYP-D4 in C-PCM water, in PySCF, 5 runs (12 to 20 atoms): 173 to 409 s each on 16 vCPUs (AMD EPYC).", "a search of outer waters by a learned potential (OrbMol-v2, with a cheap continuum), 6 runs (37 to 56 atoms): 426 to 1,073 s each on 32 vCPUs (AMD EPYC).", "relaxation with outer waters by B3LYP-D4 in C-PCM water, in PySCF, 6 runs (37 to 56 atoms): 309 to 1,839 s each on 16 vCPUs (AMD EPYC).", "def2-TZVPD single points in PySCF, in three functionals in SMD water (53 atoms): 1,280 s on 16 vCPUs (AMD EPYC).", "def2-TZVPD single points in PySCF, in three functionals in SMD water, 2 runs (51 to 56 atoms): 568 to 784 s each on 32 vCPUs (AMD EPYC, Intel Xeon).", "vibrations with outer waters by B3LYP-D4 in C-PCM water, in PySCF, 7 runs (37 to 53 atoms): 790 to 3,695 s each on 32 vCPUs (AMD EPYC, Intel Xeon).", "single point by B3LYP-D4 in C-PCM water, in PySCF (1 atoms): 13 s on 4 vCPUs (AMD EPYC).", "def2-TZVPD single points in PySCF, in three functionals in SMD water, 3 runs (37 atoms): 606 to 923 s each on 8 vCPUs (AMD EPYC).", "a search for forms with more bound waters by a learned potential (OrbMol-v2, with a cheap continuum), with single points by B3LYP-D4 in C-PCM water in PySCF (18 atoms): 63 s on 8 vCPUs (AMD EPYC)."]}